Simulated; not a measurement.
{"formula": "Gd2Sc2BI5", "space_group": "C2/m", "property": "one free layer's structure and bands, and the energy to peel it off the crystal", "method": {"name": "r²SCAN+rVV10, with HSE06 for the gap that is marked so", "program": "dft", "known_error": "Layers with moments or a Hubbard U are all but untested against measurement, and in our tests of r²SCAN+rVV10 on others its exfoliation energies lay within the wide scatter of measurements for three crystals and 35% under the one measurement for a fourth, the gaps of 11 monolayers were on average a fifth narrower than tunnelling spectra give on a substrate (which itself narrows them), and the ionisation energies of three dichalcogenides were within 0.15 eV of the usual values on a substrate, so that with the narrow gaps their affinities came out 0.4 to 0.6 eV too large, while wide-gap BN's ionisation energy was 1.5 eV too small. Those tests were all without HSE06."}, "notes": ["The gap is called direct or indirect in the zone of the layer's magnetic cell.", "X lies along the layer's a, and Y along its b.", "The layer's other figures leave out spin–orbit coupling.", "The free layer keeps the order of spins that it has within the crystal, and no other was tried.", "The crystal's spins or orbitals distort it. The bulk structure given here averages that out, but the layer keeps it, and its strain and contacts are counted from the distorted crystal.", "The layer was relaxed with about 14 Å of vacuum between its images, keeping its symmetry, and wasn't tested for distortions or unstable vibrations. Its cell is converged to about 0.3% by its stress, with any steps made between relaxations in fixed cells.", "The space group and the ground state are the bulk crystal's, as are the sizes of the errors in the later notes, though their warnings about the method hold for the layer too.", "The remaining notes are on the crystal's structure and ground state.", "r²SCAN+rVV10 can choose the wrong magnetic order, or give one to a crystal that really has none."], "caution": "Some of these results are doubtful; see the notes after them.", "values": {"exfoliation_energy_meV_per_Å2": 18.4, "exfoliation_energy_meV_per_atom": 63, "layer_band_gap_eV": 0.25, "layer_gap_is_direct": false, "layer_least_direct_gap_eV": 0.36, "layer_valence_top_at": "S", "layer_conduction_bottom_at": "Y", "layer_band_gap_hse06_eV": 0.38, "layer_band_gap_with_spin_orbit_eV": 0.25, "layer_ionisation_energy_eV": 3.62, "layer_electron_affinity_eV": 3.37, "layer_magnetic_order": "antiferromagnetic", "layer_thickness_between_outermost_nuclei_Å": 6.3, "layer_strain_when_freed_percent": {"least": -0.3, "greatest": 0.1}, "layer_spacing_in_the_crystal_Å": 9.12, "shortest_contact_between_layers_Å": 3.68}, "structure": {"free_layer": {"layer_group_in_its_standard_setting": "pmmm", "cell": {"a": 8.549, "b": 15.876, "gamma": 90.0}, "columns": ["element", "x", "y", "height_Å", "moment_within_its_sphere_μB"], "atoms": [["Gd", 0.2006, 0.1226, 0.0, -7.08], ["Gd", 0.2006, 0.3774, 0.0, 7.08], ["Gd", 0.2006, 0.6226, 0.0, 7.08], ["Gd", 0.2006, 0.8774, 0.0, -7.08], ["Gd", 0.7994, 0.1226, 0.0, -7.08], ["Gd", 0.7994, 0.3774, 0.0, 7.08], ["Gd", 0.7994, 0.6226, 0.0, 7.08], ["Gd", 0.7994, 0.8774, 0.0, -7.08], ["Sc", 0.0, 0.0, -2.314, -0.24], ["Sc", 0.0, 0.25, -2.314, 0.0], ["Sc", 0.0, 0.5, -2.314, 0.24], ["Sc", 0.0, 0.75, -2.314, 0.0], ["Sc", 0.0, 0.0, 2.314, -0.24], ["Sc", 0.0, 0.25, 2.314, 0.0], ["Sc", 0.0, 0.5, 2.314, 0.24], ["Sc", 0.0, 0.75, 2.314, 0.0], ["B", 0.0, 0.0, 0.0, 0.2], ["B", 0.0, 0.25, 0.0, 0.0], ["B", 0.0, 0.5, 0.0, -0.2], ["B", 0.0, 0.75, 0.0, 0.0], ["I", 0.2382, 0.1253, -3.148, 0.01], ["I", 0.2382, 0.3747, -3.148, -0.01], ["I", 0.2382, 0.6253, -3.148, -0.01], ["I", 0.2382, 0.8747, -3.148, 0.01], ["I", 0.7618, 0.1253, -3.148, 0.01], ["I", 0.7618, 0.3747, -3.148, -0.01], ["I", 0.7618, 0.6253, -3.148, -0.01], ["I", 0.7618, 0.8747, -3.148, 0.01], ["I", 0.5, 0.0, 0.0, 0.0], ["I", 0.5, 0.25, 0.0, 0.0], ["I", 0.5, 0.5, 0.0, 0.0], ["I", 0.5, 0.75, 0.0, 0.0], ["I", 0.2382, 0.1253, 3.148, 0.01], ["I", 0.2382, 0.3747, 3.148, -0.01], ["I", 0.2382, 0.6253, 3.148, -0.01], ["I", 0.2382, 0.8747, 3.148, 0.01], ["I", 0.7618, 0.1253, 3.148, 0.01], ["I", 0.7618, 0.3747, 3.148, -0.01], ["I", 0.7618, 0.6253, 3.148, -0.01], ["I", 0.7618, 0.8747, 3.148, 0.01]], "relaxed_in": "r²SCAN+rVV10"}, "bulk_crystal": {"cell": {"a": 18.728, "b": 3.982, "c": 8.542, "beta": 103.11}, "sites": [["Gd", "4i", 0.5005, 0, 0.2006], ["Sc", "4i", 0.1282, 0, 0.064], ["B", "2a", 0, 0, 0], ["I", "2c", 0, 0, 0.5], ["I", "4i", 0.3298, 0, 0.1596], ["I", "4i", 0.3297, 0, 0.6739]], "relaxed_in": "r²SCAN+rVV10", "starting_structure": "a calculated one from the Open Quantum Materials Database"}}, "ground_state": {"method": "r²SCAN+rVV10", "program": "dft", "energy_above_hull_meV_per_atom": 37, "magnetic_order": "antiferromagnetic"}, "notes_on_the_results": {"notes": ["Where the edges lie is less sure than the gap, since other valleys may come close.", "In HSE06, by the DFT code, at the same positions and without spin–orbit coupling, the layer's gap is 0.38 eV. The crystal's gap in HSE06 is 0.29 eV.", "In the DFT code's r²SCAN+rVV10, the layer's gap is 0.25 eV with spin–orbit coupling and 0.25 eV without. The gaps alone don't show whether it has inverted the bands. The edges weren't searched for, so the gap with it may be narrower. The run with the coupling was started with the spins along the layer's normal.", "The cell given is the layer's magnetic one, with 2 times the area of its chemical cell.", "The shortest contact between the crystal's layers is Sc–I, which may be partly a chemical bond, unlike those in the van der Waals crystals of our tests.", "The remaining notes are on the crystal's structure and ground state.", "In its magnetic order, a distortion shifts atoms by up to 0.03 Å, which is averaged out in the structure that is given.", "The ground state's band edges weren't searched for again with spin–orbit coupling, so its gap with that may be too wide.", "In r²SCAN+rVV10, a gap as narrow as this crystal's is often half the real one, or less."]}, "run_times": {"this_property": ["r²SCAN+rVV10 single point, 8 runs (40 atoms, spin-polarised): from 2.0 min (8 k-points, cell with vacuum) to 5.0 min (32 k-points) on 16 vCPUs (Intel Xeon), summing to 25 min.", "r²SCAN+rVV10 relaxation in a fixed cell, 4 runs (40 atoms, 8 k-points, spin-polarised, cell with vacuum): from 2.1 min (6 steps) to 3.5 min (5 steps) on 16 vCPUs (Intel Xeon), summing to 9.9 min.", "r²SCAN+rVV10 single point with band energies, 7 runs (40 atoms, spin-polarised, cell with vacuum): from 2.7 min (6 k-points, bands at 12 k-points) to 11 min (8 k-points, bands at 43 k-points) on 16 vCPUs (Intel Xeon), summing to 44 min.", "HSE06 single point with band energies, 6 runs (40 atoms, spin-polarised): from 2.1 min (4 k-points, bands at 3 k-points) to 8.7 min (4 k-points, bands at 14 k-points) on 32 vCPUs, summing to 29 min.", "PBEsol+U single point, 4 runs (40 atoms, spin-polarised): from 53 s (4 k-points) to 2.1 min (2 k-points, cell with vacuum) on 4 vCPUs (Intel Xeon), summing to 5.2 min.", "PBEsol+U search for the lowest filling of the orbitals (40 atoms, 2 k-points, spin-polarised, cell with vacuum, light settings): 1.9 min on 16 vCPUs (Intel Xeon).", "PBEsol+U search for the lowest filling of the orbitals (40 atoms, 4 k-points, spin-polarised, light settings): 8.1 min on 4 vCPUs (AMD EPYC).", "r²SCAN+rVV10+SOC single point with band energies (40 atoms, 6 k-points, bands at 12 k-points, cell with vacuum): 9.8 min on 16 vCPUs (Intel Xeon).", "Together these used 41 vCPU-hours."]}}